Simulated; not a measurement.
{"formula": "K2Sb2(SO4)F6", "space_group": "P2_1/c", "property": "electric field gradients and quadrupole couplings", "method": {"name": "r²SCAN", "program": "dft", "known_error": "In our tests on 74 crystals, 83 quadrupole couplings of various elements lay typically 10% from the measured ones, and within 25% four times in five, though small ones can be far off."}, "notes": ["The gradients are for atoms at rest. Vzz is the tensor's principal value of largest size. A coupling is the size of eQVzz/h, for the isotope's tabulated quadrupole moment Q (Stone, IAEA, INDC(NDS)-0833, 2021). A site's number counts its element's sites in the structure's order.", "Spin–orbit coupling is left out, which can move the gradients at and beside Sb. In our tests it moved some heavy elements' by next to nothing, and Bi's in Bi₂Se₃ by over half.", "The remaining notes are on the crystal's structure and ground state.", "The gap in r²SCAN is typically 20 to 30% too narrow, by our tests."], "caution": "Some of these results are doubtful; see the notes after them.", "structure": {"cell": {"a": 9.146, "b": 5.725, "c": 19.16, "beta": 103.51}, "sites": [["K", "4e", 0.0212, 0.2457, 0.4273], ["K", "4e", 0.3582, 0.2409, 0.1738], ["Sb", "4e", 0.1756, 0.7524, 0.7787], ["Sb", "4e", 0.3142, 0.7208, 0.5006], ["S", "4e", 0.3666, 0.2266, 0.3779], ["O", "4e", 0.2322, 0.1271, 0.8502], ["O", "4e", 0.3531, 0.1216, 0.4468], ["O", "4e", 0.38, 0.0441, 0.3249], ["O", "4e", 0.4956, 0.6243, 0.6079], ["F", "4e", 0.0703, 0.5232, 0.2051], ["F", "4e", 0.1024, 0.716, 0.9468], ["F", "4e", 0.1367, 0.5339, 0.6968], ["F", "4e", 0.2098, 0.0194, 0.045], ["F", "4e", 0.2644, 0.555, 0.0671], ["F", "4e", 0.355, 0.6451, 0.249]], "relaxed_in": "r²SCAN", "starting_structure": "a measured one from the Crystallography Open Database"}, "values": {"sites": {"K1": {"Vzz_1e21_V_per_m2": 0.62, "asymmetry": 0.81, "isotope": "39K", "quadrupole_coupling_size_MHz": 0.905, "highest_NQR_line_MHz": 0.5}, "K2": {"Vzz_1e21_V_per_m2": -0.85, "asymmetry": 0.58, "isotope": "39K", "quadrupole_coupling_size_MHz": 1.24, "highest_NQR_line_MHz": 0.654}, "Sb1": {"Vzz_1e21_V_per_m2": -35.9, "asymmetry": 0.06, "Vzz_axis": "at 45° to its shortest bond (to F)", "isotope": "121Sb", "quadrupole_coupling_size_MHz": 471, "highest_NQR_line_MHz": 141}, "Sb2": {"Vzz_1e21_V_per_m2": -36.4, "asymmetry": 0.08, "Vzz_axis": "at 39° to its shortest bond (to F)", "isotope": "121Sb", "quadrupole_coupling_size_MHz": 478, "highest_NQR_line_MHz": 143}, "S": {"Vzz_1e21_V_per_m2": 0.6, "asymmetry": 0.45, "isotope": "33S", "quadrupole_coupling_size_MHz": 1.01, "highest_NQR_line_MHz": 0.522}, "O1": {"Vzz_1e21_V_per_m2": 13.4, "asymmetry": 0.13, "isotope": "17O", "quadrupole_coupling_size_MHz": 8.31, "highest_NQR_line_MHz": 2.48}, "O2": {"Vzz_1e21_V_per_m2": 13.4, "asymmetry": 0.06, "isotope": "17O", "quadrupole_coupling_size_MHz": 8.3, "highest_NQR_line_MHz": 2.49}, "O3": {"Vzz_1e21_V_per_m2": 13.2, "asymmetry": 0.15, "isotope": "17O", "quadrupole_coupling_size_MHz": 8.16, "highest_NQR_line_MHz": 2.44}, "O4": {"Vzz_1e21_V_per_m2": 13.3, "asymmetry": 0.31, "isotope": "17O", "quadrupole_coupling_size_MHz": 8.25, "highest_NQR_line_MHz": 2.43}, "F1": {"Vzz_1e21_V_per_m2": 10.3, "asymmetry": 0.09}, "F2": {"Vzz_1e21_V_per_m2": 9.7, "asymmetry": 0.1}, "F3": {"Vzz_1e21_V_per_m2": 10.7, "asymmetry": 0.1}, "F4": {"Vzz_1e21_V_per_m2": 10.7, "asymmetry": 0.11}, "F5": {"Vzz_1e21_V_per_m2": 13.1, "asymmetry": 0.17}, "F6": {"Vzz_1e21_V_per_m2": 12.1, "asymmetry": 0.02}}}, "ground_state": {"method": "r²SCAN", "program": "dft", "energy_above_hull_meV_per_atom": 0, "magnetic_order": "none"}, "notes_on_the_results": {"notes": ["By Löwdin's projections, Sb1's p orbital along the axis of Vzz holds 0.67 electrons, and the two across it 0.43 each on average; Sb2's p orbital along the axis of Vzz holds 0.70 electrons, and the two across it 0.44 each on average. These counts move charge from anions to cations, so they compare only between sites with like neighbours, and to about 0.03 electron. In our tests such counts followed large changes of a gradient, but not always those of about 10%.", "Where the asymmetry is near 1, Vzz's sign and axis say little."]}, "run_times": {"this_property": ["r²SCAN single point with electric field gradients (60 atoms, 40 k-points): 42 s on 16 vCPUs (AMD EPYC).", "r²SCAN single point (60 atoms, 40 k-points): 55 s on 16 vCPUs (AMD EPYC).", "Together these used 26 vCPU-minutes."]}}